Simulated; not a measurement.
{"formula": "Ba2CaPd3O6", "space_group": "Fmmm", "property": "point defect", "of": {"defect": "Ca vacancy"}, "method": {"name": "r²SCAN supercell at one k-point, searched from several starting structures in PBEsol, corrected for its size, and set against HSE06's band edges", "program": "VASP 6.6.1, with our DFT code for the band edges and the permittivity, and pydefect 0.10.1 for the correction"}, "notes": ["Charges from +2 to −2 were calculated, in a supercell of 96 atoms whose images lie 11.5 Å apart. There, at one mean-value k-point, away from Γ, VASP relaxed 26 defect structures with PBEsol, and then, with r²SCAN, the best at each charge that the defect held. A relaxation stops, often at its first step in the second functional, once it is predicted to gain under 4 meV more in the first or 8 meV in the second, and that gain is counted. One that runs out of steps may have up to 50 meV left. The size correction (after Kumagai and Oba) uses a static permittivity of 12 to 67 by axis.", "At a charge of 0 or above, the vacancy's holes can bond the anions around it in many ways. So further starting structures brought those anions together, or moved one towards the empty site. The most promising new structures, if any, were also relaxed in r²SCAN, and count where it finds them clearly lower. A still lower one isn't ruled out. This method has missed carriers that trap themselves on low-spin Co in its oxides, so it may miss one on Pd here, and a level near a band edge may in truth be deeper.", "In such a compound of Pd, HSE06's gap may be too wide as well as too narrow, and the levels' depths err with it. The edges' error also passes into the formation energies of charged states, and of those with a shallow or localised carrier.", "The remaining notes are on the crystal's structure and ground state.", "In our tests on compounds of Rh, Ir, Pd, Pt or Au with oxygen or a halogen, the gap in r²SCAN was typically 30 to 50% narrower than HSE06's, which may itself be too wide."], "caution": "Some of these results are doubtful; see the notes after them.", "structure": {"cell": {"a": 8.768, "b": 11.472, "c": 15.015}, "sites": [["Ba", "8f", 0.25, 0.25, 0.25], ["Ba", "8h", 0, 0.2319, 0], ["Ca", "8i", 0, 0, 0.3291], ["Pd", "8g", 0.3257, 0, 0], ["Pd", "16n", 0.1584, 0, 0.1516], ["O", "16m", 0, 0.1175, 0.1947], ["O", "32p", 0.1875, 0.1171, 0.3986]], "relaxed_in": "r²SCAN", "starting_structure": "a measured one from the Crystallography Open Database"}, "values": {"host_band_gap_eV": 3.06, "stable_charges": [0, -1, -2], "further_charges_may_be_stable": true, "transition_levels": [{"charges": "0/-1", "above_valence_band_eV": null, "below_conduction_band_eV": null}, {"charges": "-1/-2", "above_valence_band_eV": null, "below_conduction_band_eV": null}], "formation_energy_with_fermi_level_at_valence_band_top_eV": {"0": null, "-1": null, "-2": 3.39}, "formation_energy_with_fermi_level_in_mid_gap_eV": 0.33, "growth_for_these_energies": {"favours_the_defect": "most", "chemical_potentials_from_elements_at_0_K_eV": {"Ca": -5.47}, "in_equilibrium_with": ["solid CaPd₃O₄ from the Materials Project", "solid Ba₄Pd₃O₉ (structure by analogy)", "solid BaPdO₂ from our own calculations"]}, "opposite_growth": {"chemical_potentials_from_elements_at_0_K_eV": {"Ca": -4.93}, "in_equilibrium_with": ["elemental Pd", "solid Ba₃CaPdO₆ (structure by analogy)", "solid CaO from the Materials Project"], "adds_to_formation_energy_eV": 0.55}, "unpaired_electrons": {"-1": 1, "-2": 0}}, "ground_state": {"method": "r²SCAN", "program": "our DFT code", "energy_above_hull_meV_per_atom": 0, "magnetic_order": "none"}, "notes_on_the_results": {"notes": ["Aligned by the mean electrostatic potential, HSE06's valence-band top lies 0.81 eV below r²SCAN's, and its conduction-band bottom 0.57 eV above r²SCAN's, whose gap is 1.68 eV with the supercell's settings. Unless it is said below, a deep level stays put while those edges move, so its depth changes by that edge's shift.", "The level (0/−1) isn't given: a further hole may well be held like the one before it, but this method can't show how deeply. It isn't known whether the defect can turn positive. It isn't clear whether one of its orbitals shifts with a band edge from r²SCAN to HSE06, which leaves its level (−1/−2) unsettled.", "At a charge of −2, its 6 nearest O (at first 2.37 to 2.43 Å away) move about 0.25 Å outwards. At a charge of −1, with one unpaired electron and 47% of the atoms' spin on six Pd, its 6 nearest O (at first 2.37 to 2.43 Å away) move about 0.25 Å outwards.", "At a charge of −1 the defect can capture an electron from the conduction-band bottom, which frees 1.96 eV. Its luminescence isn't settled, since its level (−1/−2) turns on whether one of its orbitals moves with a band edge, which is in doubt, so these numbers are only for information. The atoms then move, by 1.2 amu^½ Å in mass-weighted distance, and give 0.25 eV to phonons, so the emission peaks at 1.72 eV. Of that relaxation, 0.20 eV is the correction for the cell's size, mostly for the ions' polarisation beyond it. The motion and its forces are only those within the cell. They relax too little within the cell for the phonons' energy to be told from noise, but by a classical estimate the band is 0.27 eV wide at half its height at 300 K. As it came, that energy is 44 meV, for a Huang–Rhys factor of 5.7, which is only for information. The two states' parabolas cross 3.0 eV up, which is the classical barrier to capture without light. Any error in HSE06's gap passes into these energies.", "These further numbers aren't settled. By r²SCAN's own states, at 0, −1 and −2, (0/−1) lies 0.76 eV inside the valence band. A carrier in a wide orbital is counted from its band edge there, and moves with it from r²SCAN to HSE06. The energy of so spread a hole depends on the cell. At its one k-point, the perfect crystal's highest filled level lies 0.02 eV below the valence-band top.", "With the Fermi level at the conduction-band bottom, Pd on Ca's site and a distant vacancy of Pd together cost 0.7 eV less, so there this vacancy may turn into such a pair.", "These numbers aren't settled, and are only for information. With the Fermi level at the valence-band top, the formation energy came out at 2.22 eV or less at a charge of 0 and 2.29 eV at −1. A bound isn't a run's energy, but that of the next charge with a weakly bound carrier added. Counted from the valence-band top, the runs put the level (−1/−2) at 1.10 eV.", "O₂ is taken as no richer than at 1000 K and 1 bar, and all else is at 0 K. With the Fermi level less than 1.37 eV below the conduction-band bottom its energy is below zero, so it would form until it had pushed the Fermi level back."], "on_the_method": {"known_error": "This sort of defect wasn't checked systematically, but donors' levels deeper than 0.1 eV were 0.4 eV from measured ones on average, and anion vacancies' 0.6 eV; formation energies were 0.5 eV off for Schottky and Frenkel pairs, nearly all in halides, and a like calculation of neutral oxygen vacancies was 0.8 eV off."}}, "run_times": {"this_property": ["Our DFT code, r²SCAN single point (24 atoms, 32 k-points): 20 s on 4 vCPUs (Intel Xeon).", "Our DFT code, HSE06 single point with band energies (24 atoms, 32 k-points, bands at 5 k-points): 2.7 min on 16 vCPUs (AMD EPYC).", "Our DFT code, r²SCAN single point with band energies (24 atoms, 63 k-points, bands at 4 k-points): 27 s on 4 vCPUs (Intel Xeon).", "Our DFT code, r²SCAN DFPT Γ-point phonons, permittivity and Born charges with their ground state (24 atoms, 45 k-points, further k-points of its own for the field's response): 1.9 min on 16 vCPUs (AMD EPYC).", "Our DFT code, r²SCAN DFPT Γ-point phonons with their ground state (24 atoms, 189 k-points): 3.7 min on 16 vCPUs (AMD EPYC).", "pydefect, finite-size charge corrections, 30 runs: 2 to 8 s each on 4 vCPUs, summing to 99 s.", "Its runs, timed or not, include those on the perfect crystal, and any on an element, but not those behind its hull of competing phases."]}}